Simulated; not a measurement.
{"formula": "Cs2TcBr4Cl2", "space_group": "C2/m", "property": "effective masses", "method": {"name": "r²SCAN+rVV10 without spin–orbit coupling or phonons, as the bare bands' conductivity masses, averaged over each edge's carriers at 300 K", "program": "The DFT code and BoltzTraP2 26.3.1"}, "notes": ["A carrier's mass is the harmonic mean over directions.", "The distance to the next band is the least at one k-point, among the states within 0.1 eV of the edge.", "The masses are averaged over magnetic domains.", "The moments are held in their order, which a real crystal may have lost at 300 K. Another order, even of nearly the same energy, can halve or double a heavy mass.", "Values are capped at 50 mₑ. A heavier mass is only rough, and the interpolation's noise can make it far too light.", "The remaining notes are on the crystal's structure and ground state.", "Without a U, the gap in r²SCAN+rVV10 of a compound with moments on an open d shell can be several times too narrow.", "r²SCAN+rVV10 can choose the wrong magnetic order, or give one to a crystal that really has none."], "caution": "Some of these results are doubtful; see the notes after them.", "structure": {"cell": {"a": 12.708, "b": 7.347, "c": 6.136, "beta": 89.65}, "sites": [["Cs", "4i", 0.3308, 0, 0.2565], ["Tc", "2a", 0, 0, 0], ["Br", "8j", 0.0814, 0.244, 0.2338], ["Cl", "4i", 0.1539, 0, 0.7804]], "relaxed_in": "r²SCAN+rVV10", "starting_structure": "a calculated one from the Alexandria database"}, "values": {"electron_mass_mₑ": 16, "electron_masses_by_direction_mₑ": {"along a": 8.4, "along b": 16, "along c": "over 50"}, "electron_density_of_states_mass_mₑ": 13, "effective_density_of_conduction_states_at_300_K_per_cm3": 1.2e+21, "distance_to_the_next_conduction_band_of_its_spin_eV": 0.01, "hole_mass_mₑ": 5.3, "hole_masses_by_direction_mₑ": {"along c": 4.2, "along a": 4.8, "along b": 7.9}, "hole_density_of_states_mass_mₑ": 6.0, "effective_density_of_valence_states_at_300_K_per_cm3": 3.7e+20, "distance_to_the_next_valence_band_of_its_spin_eV": 0.01}, "ground_state": {"method": "r²SCAN+rVV10", "program": "dft", "energy_above_hull_meV_per_atom": 33, "magnetic_order": "antiferromagnetic"}, "notes_on_the_results": {"notes": ["Electrons: 8.36 mₑ along a, 15.8 along b and 93 along c, with a harmonic mean of 15.5. Their density-of-states mass, with all bands and valleys, is 13.2 mₑ. At the edge's own wavevector, the next band of its spin lies 0.06 eV higher. Among the states within 0.1 eV of the edge, that vertical distance falls to about 0.01 eV.", "HSE06 puts a band edge in another valley, so the masses may differ from these.", "The magnetic cell is twice as large as the crystal's primitive cell. That folds the bands, so the next band can be the same one, brought from another wavevector."], "on_the_method": {"known_error": "We have no test on magnets or on bands as narrow as its electrons' and holes', whose masses depend strongly on the functional, and whose real carriers often hop as small polarons."}}, "run_times": {"this_property": ["r²SCAN+rVV10 single point with band energies, 5 runs (18 atoms, 72 k-points, spin-polarised): from 19 s (bands at 41 k-points) to 2.7 min (bands at 320 k-points) on 16 vCPUs, summing to 7.3 min.", "BoltzTraP2, band interpolation and Boltzmann transport (18 atoms, 20 bands, 368 irreducible k-points): 9 s on 4 vCPUs (AMD EPYC).", "Together these used 1.9 vCPU-hours."]}}